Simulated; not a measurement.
{"series": "Adsorption of the hydrides of C, N, O and F on bare β-Ga₂O₃(010), beyond DFT", "what_changes": "the element", "about": "These values are gathered from the members' own records, and the series may have further members that aren't given here. A pair of members is compared in the methods that have both. The methods disagree on it if two put it in opposite orders, each by more than any stated margin, and it's otherwise too close to tell if one is within that margin. Signs are counted likewise. A percentage is null where the mean size is within the margin. Agreement between methods doesn't show that they're right.", "quantities": [{"quantity": "adsorption energy, in eV", "methods_and_checks": ["Plane-wave PAW DFT, with one adsorbate in a periodic slab's cell. A learned potential proposed the poses, r²SCAN+rVV10 relaxed the best, and the other functionals took its lowest structure, which they relaxed again on metals and left as it was elsewhere, so another form may be lower in them. Each value is for the lowest structure found in which the adsorbate stays whole, counted from the clean slab and the free adsorbate, and is negative for binding. A member that reacted in every start, or in effect in its lowest structure, is missing. Reactions weren't searched for and no barrier was calculated, so a member with no remark on a lower product may be only metastable too. Members can also differ in their cell, as each one's coverage shows, and unlike surfaces in their slab's thickness and in how fully they're ended. The methods beyond DFT are single points on r²SCAN+rVV10's structures. The RPA takes the whole slab and PBEsol's orbitals, and rSE adds renormalised single excitations. A CCSD(T)-corrected value is RPA+rSE's on the slab, or failing that r²SCAN+rVV10's, plus CCSD(T)'s difference from it on a capped cluster."], "members": [{"member": "NH3", "note": "0.7 per nm²; N bonded to the surface's Ga at 2.00 Å, hydrogen-bonded; counted from a metastable form of the clean slab; in RPA+rSE its class passed our check against measurements", "RPA+rSE": -1.9, "RPA": -1.84, "r²SCAN+rVV10": -2.01, "rev-vdW-DF2": -1.82, "RPBE-D3": -1.67, "HSE06-D3": -1.96, "ωB97M-V": -1.96}, {"member": "H2O", "note": "0.7 per nm²; O bonded to the surface's Ga at 1.94 Å, hydrogen-bonded; counted from a metastable form of the clean slab; in RPA+rSE its class passed our check against measurements", "RPA+rSE": -1.58, "RPA": -1.51, "r²SCAN+rVV10": -1.75, "rev-vdW-DF2": -1.53, "RPBE-D3": -1.33, "HSE06-D3": -1.65, "ωB97M-V": -1.65}], "agreement": {"margin": 0.05, "all methods": {"on_each_member's_sign": {"agree": 2, "disagree": 0}, "on_each_pair's_order": {"agree": 1, "disagree": 0}}, "RPA against RPA+rSE": {"on_each_member's_sign": {"agree": 2, "disagree": 0}, "on_each_pair's_order": {"agree": 1, "disagree": 0}, "mean_difference": 0.065, "mean_absolute_difference_as_percent_of_the_mean_size": 3.7, "mean_absolute_difference_in_changes_between_members_as_percent_of_their_mean_size": 3.1}, "r²SCAN+rVV10 against RPA+rSE": {"on_each_member's_sign": {"agree": 2, "disagree": 0}, "on_each_pair's_order": {"agree": 1, "disagree": 0}, "mean_difference": -0.14, "mean_absolute_difference_as_percent_of_the_mean_size": 8.0, "mean_absolute_difference_in_changes_between_members_as_percent_of_their_mean_size": 18.8}, "rev-vdW-DF2 against RPA+rSE": {"on_each_member's_sign": {"agree": 2, "disagree": 0}, "on_each_pair's_order": {"agree": 1, "disagree": 0}, "mean_difference": 0.065, "mean_absolute_difference_as_percent_of_the_mean_size": 3.7, "mean_absolute_difference_in_changes_between_members_as_percent_of_their_mean_size": 9.4}, "RPBE-D3 against RPA+rSE": {"on_each_member's_sign": {"agree": 2, "disagree": 0}, "on_each_pair's_order": {"agree": 1, "disagree": 0}, "mean_difference": 0.24, "mean_absolute_difference_as_percent_of_the_mean_size": 13.8, "mean_absolute_difference_in_changes_between_members_as_percent_of_their_mean_size": 6.3}, "HSE06-D3 against RPA+rSE": {"on_each_member's_sign": {"agree": 2, "disagree": 0}, "on_each_pair's_order": {"agree": 1, "disagree": 0}, "mean_difference": -0.065, "mean_absolute_difference_as_percent_of_the_mean_size": 3.7, "mean_absolute_difference_in_changes_between_members_as_percent_of_their_mean_size": 3.1}, "ωB97M-V against RPA+rSE": {"on_each_member's_sign": {"agree": 2, "disagree": 0}, "on_each_pair's_order": {"agree": 1, "disagree": 0}, "mean_difference": -0.065, "mean_absolute_difference_as_percent_of_the_mean_size": 3.7, "mean_absolute_difference_in_changes_between_members_as_percent_of_their_mean_size": 3.1}}}]}